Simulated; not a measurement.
{"material": "amorphous La₀.₇Zr₀.₃O₁.₆₅ on 4H-SiC", "family": "amorphous insulators on GaN and silicon carbide", "design": {"channel": "4H-SiC", "host": "La", "guest": "Zr", "share": 0.3, "nitrogen": 0}, "what": "one periodic stack of amorphous La₀.₇Zr₀.₃O₁.₆₅ and 4H-SiC(0001), with two interfaces", "formula": "La24Zr10C120H24O68Si120", "method": "Quenched from the melt with the learned potential PET-MAD, and partly relaxed in r²SCAN with the channel's inner planes held. The barriers use this stack's line-up, HSE06 edges for the channel, and dielectric-dependent PBE0 edges for the vibrating glass. The channel is two mirrored halves, whose backs are capped with hydrogen and face each other across a gap.", "check_against_measurements": {"summary": "Barriers for holes were compared with 18 photoemission values from three groups, mostly of simple oxides on GaN. A change of insulator within one group's values was 0.63 eV off, against 1.03 eV for predicting no change, but among the metal oxides alone it was hardly better than predicting no change. Barriers for electrons failed the same check (1.6 eV off, no better than no change), and oxynitrides, the interface's own dipole and the other properties are unchecked.", "properties": {"barrier for holes": {"bar": "missed, with an error in a change of 0.63 eV, where 0.5 was allowed and predicting no change gives 1.03", "least_change_taken_as_resolved": "0.65 eV"}}, "failed": {"barrier for electrons": "an error in a change of 1.63 eV, against a bar of 0.50 and 1.60 for predicting no change"}}, "known_limit": "Against 12 measured cases on GaN and SiC, ten of this method's conduction edges were within about 0.8 eV, as often high as low. MgO's was about 3 eV too low, and that of an oxide of Al and Ti 1.5 eV too high. So a change in the barrier for electrons between insulators was no better than predicting none.", "caveats": ["By our own rule, a cell is partly crystallised if its cations' strongest Bragg peak is over half a perfect crystal's. Glassy ones have 0.15 to 0.4 of it, and some lie between.", "The hybrid's gaps of these glasses can miss those of real films by about 2 eV either way. Silica's is 9.9 eV against a measured 8.9 (Afanas'ev and Stesmans, 2000), and MgO's barriers on GaN are 2.3 eV for holes and 0.1 for electrons, against a measured 1.2 and 2.8 (Supardan and colleagues, 2019)."], "caution": "Some of these results are doubtful; see the notes after them.", "quench_ps": 13.8, "partly_crystallised": false, "strongest_bragg_peak_of_the_cations": 0.441, "barriers_ev": {"electrons": -0.212, "holes": 2.541}, "r2scan_gap_at_one_k_point_ev": 2.166, "largest_force_left_ev_angstrom": 0.16, "structure_from_learned_potential": {"lattice_angstrom": [[9.228, 5.328, 0.0], [-9.228, 5.328, 0.0], [0.0, 0.0, 45.976]], "sites_fractional": [["Si", 0.9984, 0.5012, 0.5962], ["Si", 0.1673, 0.8307, 0.5964], ["Si", 0.0042, 0.0017, 0.5966], ["Si", 0.1687, 0.3354, 0.5975], ["Si", 0.3408, 0.6715, 0.5946], ["Si", 0.3342, 0.1669, 0.5966], ["Si", 0.5047, 0.5041, 0.5959], ["Si", 0.6714, 0.838, 0.5964], ["Si", 0.5008, 0.0007, 0.5964], ["Si", 0.6696, 0.3391, 0.5961], ["Si", 0.8359, 0.6701, 0.5965], ["Si", 0.8327, 0.17, 0.5961], ["C", 0.1684, 0.6652, 0.5825], ["C", 0.3342, 0.9999, 0.5829], ["C", 0.1692, 0.1698, 0.5829], ["C", 0.335, 0.5008, 0.5827], ["C", 0.5051, 0.8384, 0.5818], ["C", 0.5015, 0.3345, 0.5827], ["C", 0.6703, 0.6711, 0.5826], ["C", 0.8373, 0.0045, 0.5829], ["C", 0.6662, 0.1693, 0.5828], ["C", 0.8345, 0.503, 0.5821], ["C", 0.0023, 0.8347, 0.5826], ["C", 0.0015, 0.3352, 0.5833], ["Si", 0.1666, 0.6662, 0.5414], ["Si", 0.3334, 1.0, 0.5416], ["Si", 0.1671, 0.1674, 0.5417], ["Si", 0.3332, 0.4995, 0.5415], ["Si", 0.501, 0.8345, 0.5411], ["Si", 0.5002, 0.3333, 0.5415], ["Si", 0.6674, 0.6676, 0.5415], ["Si", 0.8341, 0.0008, 0.5417], ["Si", 0.6663, 0.167, 0.5415], ["Si", 0.8334, 0.5005, 0.5413], ["Si", 0.0003, 0.8336, 0.5416], ["Si", 0.0005, 0.3336, 0.5417], ["C", 0.1667, 0.5, 0.5277], ["C", 0.3333, 0.8333, 0.5277], ["C", 0.1667, 1.0, 0.5277], ["C", 0.3333, 0.3333, 0.5277], ["C", 0.5, 0.6667, 0.5277], ["C", 0.5, 0.1667, 0.5277], ["C", 0.6667, 0.5, 0.5277], ["C", 0.8333, 0.8333, 0.5277], ["C", 0.6667, 1.0, 0.5277], ["C", 0.8333, 0.3333, 0.5277], ["C", 0.0, 0.6667, 0.5277], ["C", 0.0, 0.1667, 0.5277], ["Si", 0.1667, 0.5, 0.4865], ["Si", 0.3333, 0.8333, 0.4865], ["Si", 0.1667, 1.0, 0.4865], ["Si", 0.3333, 0.3333, 0.4865], ["Si", 0.5, 0.6667, 0.4865], ["Si", 0.5, 0.1667, 0.4865], ["Si", 0.6667, 0.5, 0.4865], ["Si", 0.8333, 0.8333, 0.4865], ["Si", 0.6667, 1.0, 0.4865], ["Si", 0.8333, 0.3333, 0.4865], ["Si", 0.0, 0.6667, 0.4865], ["Si", 0.0, 0.1667, 0.4865], ["C", 0.1667, 0.6667, 0.4728], ["C", 0.3333, 0.0, 0.4728], ["C", 0.1667, 0.1667, 0.4728], ["C", 0.3333, 0.5, 0.4728], ["C", 0.5, 0.8333, 0.4728], ["C", 0.5, 0.3333, 0.4728], ["C", 0.6667, 0.6667, 0.4728], ["C", 0.8333, 0.0, 0.4728], ["C", 0.6667, 0.1667, 0.4728], ["C", 0.8333, 0.5, 0.4728], ["C", 0.0, 0.8333, 0.4728], ["C", 0.0, 0.3333, 0.4728], ["Si", 0.1667, 0.6667, 0.4317], ["Si", 0.3333, 0.0, 0.4317], ["Si", 0.1667, 0.1667, 0.4317], ["Si", 0.3333, 0.5, 0.4317], ["Si", 0.5, 0.8333, 0.4317], ["Si", 0.5, 0.3333, 0.4317], ["Si", 0.6667, 0.6667, 0.4317], ["Si", 0.8333, 0.0, 0.4317], ["Si", 0.6667, 0.1667, 0.4317], ["Si", 0.8333, 0.5, 0.4317], ["Si", 0.0, 0.8333, 0.4317], ["Si", 0.0, 0.3333, 0.4317], ["C", 1.0, 0.5, 0.4182], ["C", 0.1667, 0.8333, 0.4182], ["C", 0.0, 0.0, 0.4182], ["C", 0.1667, 0.3333, 0.4182], ["C", 0.3333, 0.6667, 0.4182], ["C", 0.3333, 0.1667, 0.4182], ["C", 0.5, 0.5, 0.4182], ["C", 0.6667, 0.8333, 0.4182], ["C", 0.5, 1.0, 0.4182], ["C", 0.6667, 0.3333, 0.4182], ["C", 0.8333, 0.6667, 0.4182], ["C", 0.8333, 0.1667, 0.4182], ["Si", 1.0, 0.5, 0.377], ["Si", 0.1667, 0.8333, 0.377], ["Si", 0.0, 0.0, 0.377], ["Si", 0.1667, 0.3333, 0.377], ["Si", 0.3333, 0.6667, 0.377], ["Si", 0.3333, 0.1667, 0.377], ["Si", 0.5, 0.5, 0.377], ["Si", 0.6667, 0.8333, 0.377], ["Si", 0.5, 1.0, 0.377], ["Si", 0.6667, 0.3333, 0.377], ["Si", 0.8333, 0.6667, 0.377], ["Si", 0.8333, 0.1667, 0.377], ["C", 0.1667, 0.6667, 0.3633], ["C", 0.3333, 0.0, 0.3633], ["C", 0.1667, 0.1667, 0.3633], ["C", 0.3333, 0.5, 0.3633], ["C", 0.5, 0.8333, 0.3633], ["C", 0.5, 0.3333, 0.3633], ["C", 0.6667, 0.6667, 0.3633], ["C", 0.8333, 0.0, 0.3633], ["C", 0.6667, 0.1667, 0.3633], ["C", 0.8333, 0.5, 0.3633], ["C", 0.0, 0.8333, 0.3633], ["C", 0.0, 0.3333, 0.3633], ["H", 0.1667, 0.6667, 0.34], ["H", 0.3333, 0.0, 0.34], ["H", 0.1667, 0.1667, 0.34], ["H", 0.3333, 0.5, 0.34], ["H", 0.5, 0.8333, 0.34], ["H", 0.5, 0.3333, 0.34], ["H", 0.6667, 0.6667, 0.34], ["H", 0.8333, 0.0, 0.34], ["H", 0.6667, 0.1667, 0.34], ["H", 0.8333, 0.5, 0.34], ["H", 0.0, 0.8333, 0.34], ["H", 0.0, 0.3333, 0.34], ["Si", 0.993, 0.4931, 0.9999], ["Si", 0.1697, 0.8465, 0.0008], ["Si", 0.9963, 0.998, 0.0004], ["Si", 0.1562, 0.3258, 0.9995], ["Si", 0.3283, 0.6671, 0.9971], ["Si", 0.3308, 0.1745, 0.0009], ["Si", 0.5024, 0.5029, 0.9997], ["Si", 0.6648, 0.831, 0.9996], ["Si", 0.4967, 0.0036, 0.0], ["Si", 0.6637, 0.3333, 0.9993], ["Si", 0.8408, 0.668, 0.9998], ["Si", 0.8285, 0.1641, 0.9994], ["C", 0.1622, 0.6681, 0.0115], ["C", 0.335, 0.0078, 0.0145], ["C", 0.1613, 0.1653, 0.0143], ["C", 0.3288, 0.4985, 0.0114], ["C", 0.4961, 0.8326, 0.0123], ["C", 0.5006, 0.3367, 0.0138], ["C", 0.6701, 0.6676, 0.0133], ["C", 0.8297, 0.9994, 0.0133], ["C", 0.6652, 0.1674, 0.0132], ["C", 0.8308, 0.4978, 0.0136], ["C", 0.0, 0.8355, 0.0145], ["C", 0.9947, 0.33, 0.0138], ["Si", 0.166, 0.6668, 0.0539], ["Si", 0.3338, 0.0015, 0.0551], ["Si", 0.1656, 0.1664, 0.055], ["Si", 0.3324, 0.4999, 0.0538], ["Si", 0.499, 0.8328, 0.0541], ["Si", 0.5005, 0.3341, 0.0548], ["Si", 0.6675, 0.6668, 0.0545], ["Si", 0.8326, 1.0, 0.0546], ["Si", 0.6666, 0.1669, 0.0546], ["Si", 0.8327, 0.4995, 0.0547], ["Si", 0.9999, 0.8337, 0.0551], ["Si", 0.999, 0.3325, 0.0548], ["C", 0.1667, 0.5, 0.0683], ["C", 0.3333, 0.8333, 0.0683], ["C", 0.1667, 1.0, 0.0683], ["C", 0.3333, 0.3333, 0.0683], ["C", 0.5, 0.6667, 0.0683], ["C", 0.5, 0.1667, 0.0683], ["C", 0.6667, 0.5, 0.0683], ["C", 0.8333, 0.8333, 0.0683], ["C", 0.6667, 1.0, 0.0683], ["C", 0.8333, 0.3333, 0.0683], ["C", 0.0, 0.6667, 0.0683], ["C", 0.0, 0.1667, 0.0683], ["Si", 0.1667, 0.5, 0.1095], ["Si", 0.3333, 0.8333, 0.1095], ["Si", 0.1667, 1.0, 0.1095], ["Si", 0.3333, 0.3333, 0.1095], ["Si", 0.5, 0.6667, 0.1095], ["Si", 0.5, 0.1667, 0.1095], ["Si", 0.6667, 0.5, 0.1095], ["Si", 0.8333, 0.8333, 0.1095], ["Si", 0.6667, 1.0, 0.1095], ["Si", 0.8333, 0.3333, 0.1095], ["Si", 0.0, 0.6667, 0.1095], ["Si", 0.0, 0.1667, 0.1095], ["C", 0.1667, 0.6667, 0.1232], ["C", 0.3333, 0.0, 0.1232], ["C", 0.1667, 0.1667, 0.1232], ["C", 0.3333, 0.5, 0.1232], ["C", 0.5, 0.8333, 0.1232], ["C", 0.5, 0.3333, 0.1232], ["C", 0.6667, 0.6667, 0.1232], ["C", 0.8333, 0.0, 0.1232], ["C", 0.6667, 0.1667, 0.1232], ["C", 0.8333, 0.5, 0.1232], ["C", 0.0, 0.8333, 0.1232], ["C", 0.0, 0.3333, 0.1232], ["Si", 0.1667, 0.6667, 0.1643], ["Si", 0.3333, 0.0, 0.1643], ["Si", 0.1667, 0.1667, 0.1643], ["Si", 0.3333, 0.5, 0.1643], ["Si", 0.5, 0.8333, 0.1643], ["Si", 0.5, 0.3333, 0.1643], ["Si", 0.6667, 0.6667, 0.1643], ["Si", 0.8333, 0.0, 0.1643], ["Si", 0.6667, 0.1667, 0.1643], ["Si", 0.8333, 0.5, 0.1643], ["Si", 0.0, 0.8333, 0.1643], ["Si", 0.0, 0.3333, 0.1643], ["C", 1.0, 0.5, 0.1779], ["C", 0.1667, 0.8333, 0.1779], ["C", 0.0, 0.0, 0.1779], ["C", 0.1667, 0.3333, 0.1779], ["C", 0.3333, 0.6667, 0.1779], ["C", 0.3333, 0.1667, 0.1779], ["C", 0.5, 0.5, 0.1779], ["C", 0.6667, 0.8333, 0.1779], ["C", 0.5, 1.0, 0.1779], ["C", 0.6667, 0.3333, 0.1779], ["C", 0.8333, 0.6667, 0.1779], ["C", 0.8333, 0.1667, 0.1779], ["Si", 1.0, 0.5, 0.2191], ["Si", 0.1667, 0.8333, 0.2191], ["Si", 0.0, 0.0, 0.2191], ["Si", 0.1667, 0.3333, 0.2191], ["Si", 0.3333, 0.6667, 0.2191], ["Si", 0.3333, 0.1667, 0.2191], ["Si", 0.5, 0.5, 0.2191], ["Si", 0.6667, 0.8333, 0.2191], ["Si", 0.5, 1.0, 0.2191], ["Si", 0.6667, 0.3333, 0.2191], ["Si", 0.8333, 0.6667, 0.2191], ["Si", 0.8333, 0.1667, 0.2191], ["C", 0.1667, 0.6667, 0.2328], ["C", 0.3333, 0.0, 0.2328], ["C", 0.1667, 0.1667, 0.2328], ["C", 0.3333, 0.5, 0.2328], ["C", 0.5, 0.8333, 0.2328], ["C", 0.5, 0.3333, 0.2328], ["C", 0.6667, 0.6667, 0.2328], ["C", 0.8333, 0.0, 0.2328], ["C", 0.6667, 0.1667, 0.2328], ["C", 0.8333, 0.5, 0.2328], ["C", 0.0, 0.8333, 0.2328], ["C", 0.0, 0.3333, 0.2328], ["H", 0.1667, 0.6667, 0.256], ["H", 0.3333, 0.0, 0.256], ["H", 0.1667, 0.1667, 0.256], ["H", 0.3333, 0.5, 0.256], ["H", 0.5, 0.8333, 0.256], ["H", 0.5, 0.3333, 0.256], ["H", 0.6667, 0.6667, 0.256], ["H", 0.8333, 0.0, 0.256], ["H", 0.6667, 0.1667, 0.256], ["H", 0.8333, 0.5, 0.256], ["H", 0.0, 0.8333, 0.256], ["H", 0.0, 0.3333, 0.256], ["Zr", 0.5196, 0.8167, 0.6621], ["O", 0.7447, 0.5718, 0.6985], ["La", 0.5324, 0.8389, 0.8019], ["O", 0.7886, 0.5461, 0.8181], ["O", 0.5392, 0.8959, 0.8557], ["O", 0.637, 0.1755, 0.9063], ["La", 0.8776, 0.7794, 0.8483], ["O", 0.1449, 0.1637, 0.9081], ["O", 0.5094, 0.5038, 0.6309], ["O", 0.5393, 0.303, 0.7896], ["La", 0.2586, 0.9666, 0.6685], ["Zr", 0.218, 0.4647, 0.7989], ["O", 0.4789, 0.0891, 0.746], ["O", 0.6671, 0.3288, 0.9633], ["La", 0.7713, 0.084, 0.871], ["La", 0.3775, 0.3556, 0.6641], ["O", 0.1679, 0.8182, 0.6314], ["O", 0.2759, 0.6377, 0.8269], ["O", 0.6773, 0.0153, 0.6831], ["Zr", 0.807, 0.3194, 0.934], ["O", 0.1607, 0.2825, 0.8199], ["La", 0.7745, 0.3115, 0.8007], ["O", 0.8683, 0.6706, 0.9645], ["La", 0.608, 0.3456, 0.7242], ["O", 0.7468, 0.0718, 0.7971], ["O", 0.6818, 0.3477, 0.6326], ["La", 0.0769, 0.7115, 0.7987], ["O", 0.8275, 0.1637, 0.9626], ["O", 0.2317, 0.4179, 0.8762], ["O", 0.9787, 0.4721, 0.9639], ["La", 0.0367, 0.48, 0.8699], ["O", 0.453, 0.6288, 0.6843], ["O", 0.9826, 0.0486, 0.8513], ["O", 0.6632, 0.8232, 0.9641], ["O", 0.0257, 0.4661, 0.7938], ["O", 0.1127, 0.3453, 0.6969], ["O", 0.1399, 0.0941, 0.6945], ["Zr", 0.6525, 0.1793, 0.6599], ["O", 0.3264, 0.9351, 0.8029], ["O", 0.9873, 0.5012, 0.6321], ["La", 0.3192, 0.9066, 0.8587], ["O", 0.3216, 0.1288, 0.8634], ["O", 0.3626, 0.6861, 0.63], ["O", 0.1945, 0.4212, 0.7537], ["O", 0.8254, 0.3114, 0.851], ["O", 0.0102, 0.0047, 0.632], ["La", 0.6228, 0.3785, 0.872], ["O", 0.9415, 0.2702, 0.9074], ["O", 0.663, 0.7319, 0.8222], ["O", 0.2058, 0.1313, 0.7649], ["O", 0.5058, 0.0017, 0.6331], ["Zr", 0.1621, 0.2258, 0.7277], ["O", 0.4836, 0.4345, 0.8387], ["La", 0.1817, 0.5647, 0.6633], ["Zr", 0.6007, 0.5285, 0.8019], ["O", 0.7867, 0.3064, 0.7495], ["O", 0.1276, 0.3016, 0.964], ["O", 0.3326, 0.164, 0.6322], ["La", 0.6963, 0.0565, 0.7349], ["O", 0.7065, 0.6298, 0.8795], ["O", 0.8843, 0.4973, 0.9067], ["La", 0.9578, 0.1206, 0.6643], ["O", 0.9876, 0.995, 0.9649], ["La", 0.7013, 0.6607, 0.9319], ["Zr", 0.1883, 0.2111, 0.8643], ["Zr", 0.3736, 0.1091, 0.7779], ["O", 0.3491, 0.8165, 0.6818], ["O", 0.8389, 0.6631, 0.632], ["O", 0.4917, 0.0134, 0.9645], ["O", 0.9569, 0.8469, 0.7921], ["La", 0.3911, 0.1163, 0.9295], ["O", 0.1826, 0.8784, 0.9657], ["O", 0.6713, 0.8461, 0.6319], ["O", 0.3864, 0.353, 0.7198], ["O", 0.4841, 0.3619, 0.9091], ["O", 0.7976, 0.9623, 0.9109], ["O", 0.7962, 0.3367, 0.6878], ["O", 0.0256, 0.6242, 0.6877], ["La", 0.0037, 0.4606, 0.7297], ["O", 0.3283, 0.1998, 0.966], ["O", 0.4957, 0.1913, 0.6823], ["O", 0.8225, 0.1768, 0.632], ["La", 0.8673, 0.7479, 0.736], ["O", 0.0016, 0.6621, 0.7504], ["Zr", 0.8465, 0.5388, 0.6631], ["La", 0.5292, 0.8742, 0.9313], ["La", 0.3186, 0.4217, 0.9318], ["O", 0.3185, 0.6701, 0.961], ["O", 0.5885, 0.8301, 0.7519], ["La", 0.4709, 0.6236, 0.8628], ["O", 0.5136, 0.5117, 0.9643], ["O", 0.4327, 0.5738, 0.7879], ["O", 0.0708, 0.723, 0.8525], ["O", 0.4866, 0.6561, 0.9113], ["O", 0.9418, 0.0969, 0.7412], ["O", 0.6579, 0.5721, 0.7565], ["La", 0.977, 0.0696, 0.7939], ["La", 0.4496, 0.5912, 0.7347], ["O", 0.1682, 0.3377, 0.6339], ["Zr", 0.9685, 0.1158, 0.9346], ["La", 0.103, 0.6902, 0.9383], ["O", 0.3051, 0.8573, 0.9074]]}, "structure_after_r2scan": {"lattice_angstrom": [[9.228, 5.328, 0.0], [-9.228, 5.328, 0.0], [0.0, 0.0, 45.976]], "sites_fractional": [["Si", 0.9984, 0.4999, 0.5961], ["Si", 0.1666, 0.8291, 0.5963], ["Si", 0.0041, 0.9996, 0.5965], ["Si", 0.1682, 0.3342, 0.5974], ["Si", 0.3376, 0.6676, 0.5949], ["Si", 0.3337, 0.167, 0.5969], ["Si", 0.5049, 0.5035, 0.5952], ["Si", 0.6697, 0.8349, 0.596], ["Si", 0.4997, 0.9981, 0.5963], ["Si", 0.6681, 0.3356, 0.5955], ["Si", 0.8344, 0.6686, 0.5956], ["Si", 0.8328, 0.1674, 0.5957], ["C", 0.1676, 0.664, 0.5824], ["C", 0.3337, 0.9994, 0.5833], ["C", 0.1685, 0.1684, 0.5829], ["C", 0.3345, 0.4994, 0.5826], ["C", 0.5025, 0.8349, 0.5821], ["C", 0.501, 0.3333, 0.5826], ["C", 0.6696, 0.6697, 0.5818], ["C", 0.8365, 0.0018, 0.583], ["C", 0.6657, 0.1667, 0.5827], ["C", 0.8338, 0.5009, 0.5821], ["C", 0.002, 0.8332, 0.5824], ["C", 0.001, 0.334, 0.5833], ["Si", 0.1665, 0.6658, 0.5413], ["Si", 0.3333, 0.9999, 0.5417], ["Si", 0.167, 0.1672, 0.5417], ["Si", 0.333, 0.4993, 0.5414], ["Si", 0.5004, 0.8337, 0.5412], ["Si", 0.5, 0.333, 0.5414], ["Si", 0.6673, 0.6674, 0.5411], ["Si", 0.834, 0.0002, 0.5416], ["Si", 0.6661, 0.1665, 0.5414], ["Si", 0.8333, 0.5001, 0.5411], ["Si", 0.0003, 0.8334, 0.5414], ["Si", 0.0005, 0.3335, 0.5417], ["C", 0.1667, 0.5, 0.5277], ["C", 0.3333, 0.8333, 0.5277], ["C", 0.1667, 1.0, 0.5277], ["C", 0.3333, 0.3333, 0.5277], ["C", 0.5, 0.6667, 0.5277], ["C", 0.5, 0.1667, 0.5277], ["C", 0.6667, 0.5, 0.5277], ["C", 0.8333, 0.8333, 0.5277], ["C", 0.6667, 1.0, 0.5277], ["C", 0.8333, 0.3333, 0.5277], ["C", 0.0, 0.6667, 0.5277], ["C", 0.0, 0.1667, 0.5277], ["Si", 0.1667, 0.5, 0.4865], ["Si", 0.3333, 0.8333, 0.4865], ["Si", 0.1667, 1.0, 0.4865], ["Si", 0.3333, 0.3333, 0.4865], ["Si", 0.5, 0.6667, 0.4865], ["Si", 0.5, 0.1667, 0.4865], ["Si", 0.6667, 0.5, 0.4865], ["Si", 0.8333, 0.8333, 0.4865], ["Si", 0.6667, 1.0, 0.4865], ["Si", 0.8333, 0.3333, 0.4865], ["Si", 0.0, 0.6667, 0.4865], ["Si", 0.0, 0.1667, 0.4865], ["C", 0.1667, 0.6667, 0.4728], ["C", 0.3333, 0.0, 0.4728], ["C", 0.1667, 0.1667, 0.4728], ["C", 0.3333, 0.5, 0.4728], ["C", 0.5, 0.8333, 0.4728], ["C", 0.5, 0.3333, 0.4728], ["C", 0.6667, 0.6667, 0.4728], ["C", 0.8333, 0.0, 0.4728], ["C", 0.6667, 0.1667, 0.4728], ["C", 0.8333, 0.5, 0.4728], ["C", 0.0, 0.8333, 0.4728], ["C", 0.0, 0.3333, 0.4728], ["Si", 0.1667, 0.6667, 0.4317], ["Si", 0.3333, 0.0, 0.4317], ["Si", 0.1667, 0.1667, 0.4317], ["Si", 0.3333, 0.5, 0.4317], ["Si", 0.5, 0.8333, 0.4317], ["Si", 0.5, 0.3333, 0.4317], ["Si", 0.6667, 0.6667, 0.4317], ["Si", 0.8333, 0.0, 0.4317], ["Si", 0.6667, 0.1667, 0.4317], ["Si", 0.8333, 0.5, 0.4317], ["Si", 0.0, 0.8333, 0.4317], ["Si", 0.0, 0.3333, 0.4317], ["C", 1.0, 0.5, 0.4182], ["C", 0.1667, 0.8333, 0.4182], ["C", 0.0, 0.0, 0.4182], ["C", 0.1667, 0.3333, 0.4182], ["C", 0.3333, 0.6667, 0.4182], ["C", 0.3333, 0.1667, 0.4182], ["C", 0.5, 0.5, 0.4182], ["C", 0.6667, 0.8333, 0.4182], ["C", 0.5, 1.0, 0.4182], ["C", 0.6667, 0.3333, 0.4182], ["C", 0.8333, 0.6667, 0.4182], ["C", 0.8333, 0.1667, 0.4182], ["Si", 1.0, 0.5, 0.377], ["Si", 0.1667, 0.8333, 0.377], ["Si", 0.0, 0.0, 0.377], ["Si", 0.1667, 0.3333, 0.377], ["Si", 0.3333, 0.6667, 0.377], ["Si", 0.3333, 0.1667, 0.377], ["Si", 0.5, 0.5, 0.377], ["Si", 0.6667, 0.8333, 0.377], ["Si", 0.5, 1.0, 0.377], ["Si", 0.6667, 0.3333, 0.377], ["Si", 0.8333, 0.6667, 0.377], ["Si", 0.8333, 0.1667, 0.377], ["C", 0.1667, 0.6667, 0.3633], ["C", 0.3333, 0.0, 0.3633], ["C", 0.1667, 0.1667, 0.3633], ["C", 0.3333, 0.5, 0.3633], ["C", 0.5, 0.8333, 0.3633], ["C", 0.5, 0.3333, 0.3633], ["C", 0.6667, 0.6667, 0.3633], ["C", 0.8333, 0.0, 0.3633], ["C", 0.6667, 0.1667, 0.3633], ["C", 0.8333, 0.5, 0.3633], ["C", 0.0, 0.8333, 0.3633], ["C", 0.0, 0.3333, 0.3633], ["H", 0.1667, 0.6667, 0.34], ["H", 0.3333, 0.0, 0.34], ["H", 0.1667, 0.1667, 0.34], ["H", 0.3333, 0.5, 0.34], ["H", 0.5, 0.8333, 0.34], ["H", 0.5, 0.3333, 0.34], ["H", 0.6667, 0.6667, 0.34], ["H", 0.8333, 0.0, 0.34], ["H", 0.6667, 0.1667, 0.34], ["H", 0.8333, 0.5, 0.34], ["H", 0.0, 0.8333, 0.34], ["H", 0.0, 0.3333, 0.34], ["Si", 0.9926, 0.4906, 0.0003], ["Si", 0.1696, 0.845, 0.0007], ["Si", 0.996, 0.9953, 0.0011], ["Si", 0.157, 0.3241, 0.9995], ["Si", 0.3285, 0.665, 0.9973], ["Si", 0.3316, 0.1732, 0.0008], ["Si", 0.5052, 0.5024, 0.9996], ["Si", 0.6645, 0.831, 0.0003], ["Si", 0.4969, 0.0017, 0.0], ["Si", 0.6641, 0.3312, 0.9997], ["Si", 0.8414, 0.666, 0.0003], ["Si", 0.8294, 0.1621, 0.0001], ["C", 0.1623, 0.6665, 0.0114], ["C", 0.3351, 0.0064, 0.0143], ["C", 0.1619, 0.1637, 0.0143], ["C", 0.3303, 0.4971, 0.0111], ["C", 0.4955, 0.8311, 0.0126], ["C", 0.5012, 0.3355, 0.0139], ["C", 0.6711, 0.6675, 0.0134], ["C", 0.8302, 0.998, 0.0139], ["C", 0.6654, 0.1654, 0.0134], ["C", 0.8308, 0.4959, 0.014], ["C", 0.0006, 0.8337, 0.0148], ["C", 0.996, 0.3287, 0.0141], ["Si", 0.1658, 0.6666, 0.0539], ["Si", 0.3337, 0.0014, 0.055], ["Si", 0.1657, 0.1661, 0.055], ["Si", 0.3326, 0.4994, 0.0537], ["Si", 0.4987, 0.8326, 0.0542], ["Si", 0.5006, 0.3338, 0.0547], ["Si", 0.6678, 0.6667, 0.0545], ["Si", 0.8326, 0.9998, 0.0548], ["Si", 0.6665, 0.1664, 0.0546], ["Si", 0.8325, 0.499, 0.0548], ["Si", 0.0, 0.8334, 0.0552], ["Si", 0.9991, 0.3322, 0.0549], ["C", 0.1667, 0.5, 0.0683], ["C", 0.3333, 0.8333, 0.0683], ["C", 0.1667, 1.0, 0.0683], ["C", 0.3333, 0.3333, 0.0683], ["C", 0.5, 0.6667, 0.0683], ["C", 0.5, 0.1667, 0.0683], ["C", 0.6667, 0.5, 0.0683], ["C", 0.8333, 0.8333, 0.0683], ["C", 0.6667, 1.0, 0.0683], ["C", 0.8333, 0.3333, 0.0683], ["C", 0.0, 0.6667, 0.0683], ["C", 0.0, 0.1667, 0.0683], ["Si", 0.1667, 0.5, 0.1095], ["Si", 0.3333, 0.8333, 0.1095], ["Si", 0.1667, 1.0, 0.1095], ["Si", 0.3333, 0.3333, 0.1095], ["Si", 0.5, 0.6667, 0.1095], ["Si", 0.5, 0.1667, 0.1095], ["Si", 0.6667, 0.5, 0.1095], ["Si", 0.8333, 0.8333, 0.1095], ["Si", 0.6667, 1.0, 0.1095], ["Si", 0.8333, 0.3333, 0.1095], ["Si", 0.0, 0.6667, 0.1095], ["Si", 0.0, 0.1667, 0.1095], ["C", 0.1667, 0.6667, 0.1232], ["C", 0.3333, 0.0, 0.1232], ["C", 0.1667, 0.1667, 0.1232], ["C", 0.3333, 0.5, 0.1232], ["C", 0.5, 0.8333, 0.1232], ["C", 0.5, 0.3333, 0.1232], ["C", 0.6667, 0.6667, 0.1232], ["C", 0.8333, 0.0, 0.1232], ["C", 0.6667, 0.1667, 0.1232], ["C", 0.8333, 0.5, 0.1232], ["C", 0.0, 0.8333, 0.1232], ["C", 0.0, 0.3333, 0.1232], ["Si", 0.1667, 0.6667, 0.1643], ["Si", 0.3333, 0.0, 0.1643], ["Si", 0.1667, 0.1667, 0.1643], ["Si", 0.3333, 0.5, 0.1643], ["Si", 0.5, 0.8333, 0.1643], ["Si", 0.5, 0.3333, 0.1643], ["Si", 0.6667, 0.6667, 0.1643], ["Si", 0.8333, 0.0, 0.1643], ["Si", 0.6667, 0.1667, 0.1643], ["Si", 0.8333, 0.5, 0.1643], ["Si", 0.0, 0.8333, 0.1643], ["Si", 0.0, 0.3333, 0.1643], ["C", 1.0, 0.5, 0.1779], ["C", 0.1667, 0.8333, 0.1779], ["C", 0.0, 0.0, 0.1779], ["C", 0.1667, 0.3333, 0.1779], ["C", 0.3333, 0.6667, 0.1779], ["C", 0.3333, 0.1667, 0.1779], ["C", 0.5, 0.5, 0.1779], ["C", 0.6667, 0.8333, 0.1779], ["C", 0.5, 1.0, 0.1779], ["C", 0.6667, 0.3333, 0.1779], ["C", 0.8333, 0.6667, 0.1779], ["C", 0.8333, 0.1667, 0.1779], ["Si", 1.0, 0.5, 0.2191], ["Si", 0.1667, 0.8333, 0.2191], ["Si", 0.0, 0.0, 0.2191], ["Si", 0.1667, 0.3333, 0.2191], ["Si", 0.3333, 0.6667, 0.2191], ["Si", 0.3333, 0.1667, 0.2191], ["Si", 0.5, 0.5, 0.2191], ["Si", 0.6667, 0.8333, 0.2191], ["Si", 0.5, 1.0, 0.2191], ["Si", 0.6667, 0.3333, 0.2191], ["Si", 0.8333, 0.6667, 0.2191], ["Si", 0.8333, 0.1667, 0.2191], ["C", 0.1667, 0.6667, 0.2328], ["C", 0.3333, 0.0, 0.2328], ["C", 0.1667, 0.1667, 0.2328], ["C", 0.3333, 0.5, 0.2328], ["C", 0.5, 0.8333, 0.2328], ["C", 0.5, 0.3333, 0.2328], ["C", 0.6667, 0.6667, 0.2328], ["C", 0.8333, 0.0, 0.2328], ["C", 0.6667, 0.1667, 0.2328], ["C", 0.8333, 0.5, 0.2328], ["C", 0.0, 0.8333, 0.2328], ["C", 0.0, 0.3333, 0.2328], ["H", 0.1667, 0.6667, 0.256], ["H", 0.3333, 0.0, 0.256], ["H", 0.1667, 0.1667, 0.256], ["H", 0.3333, 0.5, 0.256], ["H", 0.5, 0.8333, 0.256], ["H", 0.5, 0.3333, 0.256], ["H", 0.6667, 0.6667, 0.256], ["H", 0.8333, 0.0, 0.256], ["H", 0.6667, 0.1667, 0.256], ["H", 0.8333, 0.5, 0.256], ["H", 0.0, 0.8333, 0.256], ["H", 0.0, 0.3333, 0.256], ["Zr", 0.5157, 0.8082, 0.6613], ["O", 0.7143, 0.5451, 0.6938], ["La", 0.544, 0.8221, 0.8034], ["O", 0.8188, 0.5376, 0.8151], ["O", 0.5426, 0.8717, 0.8582], ["O", 0.637, 0.1643, 0.9073], ["La", 0.9018, 0.7749, 0.8503], ["O", 0.1488, 0.1504, 0.9098], ["O", 0.5154, 0.5095, 0.6303], ["O", 0.5503, 0.2897, 0.789], ["La", 0.2578, 0.9693, 0.6673], ["Zr", 0.2375, 0.4481, 0.7987], ["O", 0.4817, 0.0712, 0.7463], ["O", 0.6686, 0.3243, 0.9638], ["La", 0.776, 0.0667, 0.8704], ["La", 0.3829, 0.3699, 0.6637], ["O", 0.1671, 0.815, 0.6313], ["O", 0.2873, 0.6268, 0.8228], ["O", 0.679, 0.0046, 0.6827], ["Zr", 0.8048, 0.3076, 0.9356], ["O", 0.179, 0.2666, 0.8205], ["La", 0.7816, 0.2915, 0.8015], ["O", 0.8708, 0.667, 0.9651], ["La", 0.6095, 0.3253, 0.7239], ["O", 0.7577, 0.0554, 0.8058], ["O", 0.678, 0.34, 0.6322], ["La", 0.0873, 0.6868, 0.799], ["O", 0.8288, 0.1582, 0.9633], ["O", 0.2416, 0.4074, 0.8764], ["O", 0.9773, 0.4656, 0.9645], ["La", 0.0396, 0.4608, 0.8725], ["O", 0.4506, 0.6258, 0.6853], ["O", 0.9887, 0.0418, 0.8534], ["O", 0.6615, 0.8265, 0.9649], ["O", 0.0346, 0.4317, 0.7914], ["O", 0.1228, 0.3304, 0.6969], ["O", 0.1054, 0.0466, 0.6986], ["Zr", 0.6571, 0.1714, 0.6592], ["O", 0.3535, 0.9276, 0.8038], ["O", 0.9875, 0.5005, 0.6322], ["La", 0.3256, 0.8894, 0.8587], ["O", 0.3173, 0.1032, 0.8645], ["O", 0.3513, 0.6746, 0.6308], ["O", 0.2252, 0.4181, 0.7537], ["O", 0.8281, 0.2979, 0.8522], ["O", 0.0126, 0.0011, 0.632], ["La", 0.6407, 0.3722, 0.875], ["O", 0.9458, 0.2612, 0.9083], ["O", 0.6908, 0.7246, 0.8216], ["O", 0.2114, 0.1132, 0.7647], ["O", 0.5051, 0.9964, 0.6329], ["Zr", 0.168, 0.2054, 0.7282], ["O", 0.5172, 0.4284, 0.8385], ["La", 0.1732, 0.5754, 0.6657], ["Zr", 0.6291, 0.5223, 0.8012], ["O", 0.7821, 0.2814, 0.7502], ["O", 0.129, 0.2984, 0.964], ["O", 0.3339, 0.1688, 0.6327], ["La", 0.6909, 0.0383, 0.7338], ["O", 0.7193, 0.6261, 0.8816], ["O", 0.8852, 0.4844, 0.9076], ["La", 0.9671, 0.1249, 0.6633], ["O", 0.9839, 0.9866, 0.9655], ["La", 0.7174, 0.6824, 0.9332], ["Zr", 0.1957, 0.1969, 0.8661], ["Zr", 0.3815, 0.0944, 0.7789], ["O", 0.3432, 0.8116, 0.6807], ["O", 0.833, 0.6614, 0.6311], ["O", 0.4912, 0.0087, 0.9645], ["O", 0.0132, 0.8581, 0.8036], ["La", 0.381, 0.1024, 0.9292], ["O", 0.1819, 0.8747, 0.9655], ["O", 0.6658, 0.8378, 0.6315], ["O", 0.3885, 0.3333, 0.7182], ["O", 0.4722, 0.3419, 0.9067], ["O", 0.803, 0.9511, 0.9118], ["O", 0.803, 0.3314, 0.6863], ["O", 0.0053, 0.6493, 0.6865], ["La", 0.013, 0.4153, 0.7354], ["O", 0.3313, 0.1992, 0.9658], ["O", 0.4995, 0.1738, 0.6828], ["O", 0.8232, 0.1711, 0.6317], ["La", 0.9011, 0.7142, 0.7244], ["O", 0.0228, 0.6362, 0.7498], ["Zr", 0.8315, 0.5276, 0.66], ["La", 0.526, 0.8692, 0.931], ["La", 0.3278, 0.4147, 0.933], ["O", 0.3177, 0.6658, 0.9611], ["O", 0.5902, 0.8204, 0.7534], ["La", 0.4892, 0.6061, 0.864], ["O", 0.5239, 0.5141, 0.9642], ["O", 0.4546, 0.5572, 0.7884], ["O", 0.0821, 0.7006, 0.8539], ["O", 0.491, 0.6499, 0.9117], ["O", 0.9576, 0.1319, 0.7456], ["O", 0.683, 0.5621, 0.7547], ["La", 0.9886, 0.0554, 0.7963], ["La", 0.4772, 0.5796, 0.7351], ["O", 0.1679, 0.3363, 0.6339], ["Zr", 0.9728, 0.1117, 0.9355], ["La", 0.1045, 0.6817, 0.9396], ["O", 0.3045, 0.8501, 0.9083]]}, "definitions": "The barrier for holes is the channel's valence edge less the insulator's, and that for electrons is the insulator's conduction edge less the channel's. By our own rule, the glass's valence edge passes over one filled level for every 20 anions, which in oxides usually puts it 0.2 to 0.7 eV under the highest, and with nitrogen can put it further. Its conduction edge passes over up to as many empty levels that are spread over fewer than ten atoms.", "notes_on_the_results": {"caveats": ["Half or more of this design's stacks partly crystallised, so its mean barriers aren't those of a wholly amorphous insulator."]}, "run_times": ["r²SCAN and HSE06 on the channel's crystal (8 atoms): 8 s on 16 vCPUs (Intel Xeon).", "melt, quench and vibrations of the glass with PET-MAD, 6 runs (98 atoms): 1,840 to 1,894 s each on 4 vCPUs (AMD EPYC).", "r²SCAN relaxation of the glass in the DFT code, 6 runs (98 atoms): 285 to 915 s each on 16 vCPUs (AMD EPYC, Intel Xeon).", "levels of the glass in the DFT code, once with HSE06 and twice with dielectric-dependent PBE0, 6 runs (98 atoms): 290 to 583 s each on 16 vCPUs (AMD EPYC).", "melt and quench of the insulator on the channel with PET-MAD, 10 runs (270 atoms): 706 to 1,372 s each on 16 vCPUs (AMD EPYC, Intel Xeon).", "r²SCAN relaxation of the stack in the DFT code, 10 runs (366 atoms): 257 to 674 s each on 16 vCPUs (Intel Xeon)."]}